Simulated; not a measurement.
{"formula": "Pd5Sn", "space_group": "Cmme", "property": "relaxed structure and formation energy", "method": {"name": "r²SCAN", "program": "dft", "known_error": "On alloys and other crystals with few anions or none in our tests, it missed measured formation enthalpies by 0.05 eV per atom and volumes by 1.5% on average. Its competing phases and elements may have used any of our builds. Put on one zero, their energies agreed within 0.13 meV per atom in nine of ten, but about one magnetic run in fifty ended in another state."}, "notes": ["A learned potential took the relaxation's first steps, and DFT finished it. No distortion of lower symmetry was looked for, except any that an order of spins or orbitals brings, so the crystal may be unstable against one.", "The values with spin–orbit coupling rest on a further run, with no atom moved. All the others leave it out.", "The hull is built from a list of measured and predicted phases of these elements, in the same method. Most of those were relaxed by a learned potential and then loosely by DFT, which in a few left the potential's cell as it was.", "In our tests the cohesive energies of 22 transition metals missed by 0.4 eV per atom on average, and a compound carries its elements' errors in proportion.", "The states at the Fermi level are averaged over about 0.1 eV.", "A label such as Pd1 counts that element's sites, in the structure's order.", "The formation energy is relative to fcc Pd (ferromagnetic in r²SCAN, unlike the real metal; the moments lower that metal by about 10 meV per Pd atom) and grey Sn.", "Our list of phases has no other structure of this formula, so none was compared.", "r²SCAN puts grey tin, the reference for Sn, about 0.1 eV per atom too far below white tin, the metal (against the real difference in Mehl et al., arXiv:2010.07168). So a metal's formation energy can be about 0.1 eV too high for each Sn atom, as our fit to measured intermetallics also finds, with a wide scatter. That changes its energy above the hull only where elemental Sn is a competing phase."], "values": {"formation_energy_eV_per_atom": -0.353, "energy_above_hull_meV_per_atom": 0, "cohesive_energy_eV_per_atom": 4.31, "band_gap_eV": 0.0, "states_at_fermi_level_per_eV_per_atom": 0.48, "unenhanced_sommerfeld_coefficient_mJ_per_K2_per_mol_of_atoms": 1.12, "density_g_per_cm3": 11.53, "volume_Å3_per_atom": 15.62, "magnetic_order": "none", "formation_energy_with_spin_orbit_eV_per_atom": -0.35, "band_gap_with_spin_orbit_eV": 0.0, "states_at_fermi_level_with_spin_orbit_per_eV_per_atom": 0.47, "dimensions_of_bonding": 3, "is_polar": false, "nearest_neighbours_Å": {"Pd–Sn": 2.76, "Pd–Pd": 2.77}, "neighbours": {"Pd1": "8 Pd (4 at 2.79, 2 at 2.84 and 2 at 2.88 Å) and 4 Sn at 2.81 Å [cuboctahedron]", "Pd2": "9 Pd (4 at 2.78, 4 at 2.79 and 1 at 2.84 Å) and 3 Sn (2 at 2.84 and 1 at 2.94 Å) [cuboctahedron]", "Pd3": "11 Pd (4 at 2.77, 4 at 2.78 and 3 at 2.84 Å) and 1 Sn at 2.82 Å [cuboctahedron]", "Pd4": "2 Sn at 2.76 Å and 10 Pd at 2.77 to 2.88 Å [cuboctahedron]", "Sn": "12 Pd at 2.76 to 2.94 Å [cuboctahedron]"}, "lowest_mixture_of_other_formulas": [{"formula": "Pd13Sn2", "space_group": "P-1", "share_of_atoms": 0.714, "formation_energy_eV_per_atom": -0.291, "structure_is_from": "OQMD"}, {"formula": "Pd3Sn", "space_group": "Pm-3m", "share_of_atoms": 0.286, "formation_energy_eV_per_atom": -0.5, "structure_is_from": "the Materials Project"}], "energy_above_that_mixture_meV_per_atom": -3}, "structure": {"cell": {"a": 5.687, "b": 7.662, "c": 8.607}, "sites": [["Pd", "4a", 0.25, 0, 0], ["Pd", "4g", 0, 0.25, 0.1687], ["Pd", "4g", 0, 0.25, 0.4987], ["Pd", "8l", 0.25, 0, 0.3345], ["Sn", "4g", 0, 0.25, 0.8267]], "relaxed_in": "r²SCAN", "before_relaxation": {"source": "a calculated one, made by putting other elements into a structure from the Materials Project or the Crystallography Open Database and relaxing it with the learned potential PET-OMat", "space_group": "Cmme", "cell": {"a": 5.736, "b": 7.752, "c": 8.657}, "sites": [["Pd", "4a", 0.25, 0, 0], ["Pd", "4g", 0, 0.25, 0.169], ["Pd", "4g", 0, 0.25, 0.4978], ["Pd", "8l", 0.25, 0, 0.3348], ["Sn", "4g", 0, 0.25, 0.8266]]}}, "notes_on_the_results": {"notes": ["The relaxed crystal is itself among the listed phases, one built by analogy with a form of Pd₅Ge.", "No lower state came from starting with parallel spins."]}, "run_times": {"relaxation_and_ground_state": ["The learned potential PET-MAD, first guess at the structure, which DFT may not use (12 atoms): 13 s on 4 vCPUs (AMD EPYC).", "r²SCAN single point, 5 runs (12 atoms): from 20 s (48 k-points, spin-polarised) to 1.8 min (486 k-points) on 4 vCPUs, summing to 4.5 min.", "r²SCAN relaxation (12 atoms, 240 k-points, 5 steps): 42 s on 4 vCPUs (Intel Xeon 6975P-C).", "r²SCAN relaxation (12 atoms, 486 k-points, 5 steps): 21 s on 16 vCPUs (Intel Xeon).", "r²SCAN single point with band energies (12 atoms, 256 k-points, bands at 215 k-points): 55 s on 4 vCPUs (Intel Xeon 6975P-C).", "r²SCAN single point with density of states (12 atoms, 108 k-points, 864-point k-mesh for the density of states): 61 s on 4 vCPUs (Intel Xeon Platinum 8259CL).", "r²SCAN+SOC single point with density of states (12 atoms, 108 k-points, 864-point k-mesh for the density of states): 4.0 min on 4 vCPUs (Intel Xeon Platinum 8124M).", "Together these used 51 vCPU-minutes."]}}